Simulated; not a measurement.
{"formula": "C24H22Cl2CoN6O2", "space_group": "P-1", "property": "band gap", "method": {"name": "HSE06, without phonons or spin–orbit coupling", "program": "dft", "known_error": "In our tests on 44 magnetic insulators of 3d metals, HSE06 missed the measured gap, mostly an edge of absorption, by 0.7 eV on average, and was usually too wide."}, "notes": ["The least direct gap is taken within one spin.", "Excitations within a partly filled d shell can absorb light far below this gap.", "Coordinates of k are in the reciprocal axes of the conventional cell.", "The remaining notes are on the crystal's structure and ground state.", "r²SCAN+rVV10 can choose the wrong magnetic order, or give one to a crystal that really has none."], "caution": "The crystal's structure or ground state is in some doubt; see the notes after the results.", "values": {"band_gap_eV": 3.77, "gap_type": "indirect", "valence_top_at": "zone-boundary point k = (0, 0, 0.5)", "conduction_bottom_at": "zone-boundary point k = (0, 0.5, 0)", "least_direct_gap_eV": 3.82, "least_direct_gap_at": "zone-boundary point k = (0, 0.5, 0.5)"}, "structure": {"cell": {"a": 7.754, "b": 8.623, "c": 8.824, "alpha": 85.66, "beta": 80.07, "gamma": 82.42}, "sites": [["Co", "1a", 0, 0, 0], ["C", "2i", 0.0994, 0.1198, 0.6542], ["C", "2i", 0.1308, 0.6747, 0.8582], ["C", "2i", 0.1983, 0.1873, 0.5261], ["C", "2i", 0.2036, 0.6919, 0.0963], ["C", "2i", 0.2007, 0.5181, 0.8539], ["C", "2i", 0.2732, 0.535, 0.1043], ["C", "2i", 0.2724, 0.446, 0.9789], ["C", "2i", 0.3369, 0.0746, 0.7805], ["C", "2i", 0.3474, 0.4807, 0.2478], ["C", "2i", 0.3751, 0.1992, 0.5265], ["C", "2i", 0.4449, 0.1385, 0.657], ["C", "2i", 0.4939, 0.2707, 0.3944], ["O", "2i", 0.3518, 0.5747, 0.345], ["N", "2i", 0.1318, 0.7616, 0.9779], ["N", "2i", 0.1643, 0.0667, 0.7825], ["N", "2i", 0.4127, 0.3283, 0.2624], ["H", "2i", 0.0373, 0.8946, 0.3455], ["H", "2i", 0.0708, 0.7347, 0.7643], ["H", "2i", 0.1375, 0.2273, 0.4263], ["H", "2i", 0.1999, 0.4538, 0.7531], ["H", "2i", 0.2091, 0.7638, 0.1897], ["H", "2i", 0.326, 0.3234, 0.9768], ["H", "2i", 0.3887, 0.0284, 0.8834], ["H", "2i", 0.3803, 0.2491, 0.1957], ["H", "2i", 0.3941, 0.8168, 0.6425], ["H", "2i", 0.4175, 0.859, 0.3361], ["H", "2i", 0.4539, 0.6323, 0.5633], ["Cl", "2i", 0.2183, 0.0618, 0.1462]], "relaxed_in": "r²SCAN+rVV10", "starting_structure": "a measured one from the Crystallography Open Database"}, "ground_state": {"method": "r²SCAN+rVV10", "program": "dft", "energy_above_hull_meV_per_atom": 202, "band_gap_eV": 1.64, "magnetic_order": "ferromagnetic", "kind_of_order_is_decided_in_this_method": false}, "notes_on_the_results": {"notes": ["Both edges belong to the minority spin.", "The remaining notes are on the crystal's structure and ground state.", "Its volume ends 6% smaller than in the measured structure from which it began. The calculation leaves out thermal and zero-point expansion.", "The magnetic order is undecided, since the lowest states are too close to rank with confidence. The spins lie 7.8 Å or more apart and hardly couple, so they would be paramagnetic at all but the lowest temperatures."]}, "run_times": {"this_property": ["HSE06 single point with band energies (57 atoms, 18 k-points, bands at 6 k-points, spin-polarised): 1.8 min on 32 vCPUs (AMD EPYC)."]}}